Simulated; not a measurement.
{"formula": "CdSnAs2", "space_group": "I-42d", "property": "a calculation that gave no result", "of": {"calculation": "a core-hole calculation", "settings": {"element": "As", "functional": "hse06"}}, "method": {"name": "a core-hole calculation in HSE06, for the crystal as relaxed in r²SCAN+rVV10", "program": "dft"}, "caution": "The crystal's structure or ground state is in some doubt; see the notes after the results.", "structure": {"cell": {"a": 6.116, "c": 11.964}, "sites": [["Cd", "4a", 0, 0, 0], ["Sn", "4b", 0, 0, 0.5], ["As", "8d", 0.2541, 0.25, 0.125]], "relaxed_in": "r²SCAN+rVV10", "starting_structure": "a calculated one from the Materials Project"}, "ground_state": {"method": "r²SCAN+rVV10", "program": "dft", "energy_above_hull_meV_per_atom": 0, "magnetic_order": "none"}, "notes_on_the_results": {"notes": ["The supercell needed more memory than a run is given here.", "The remaining notes are on the crystal's structure and ground state.", "The ground state's bands, in r²SCAN+rVV10, touch or overlap only slightly, and that functional can close a real gap."]}, "run_times": {"this_calculation": ["HSE06 single point (8 atoms, 128 k-points): 61 s on 16 vCPUs (Intel Xeon).", "HSE06 ΔSCF core-level binding energy from a ground state and a spin-polarised core-hole run, out of memory (64 atoms, 16 k-points): 2.0 min on 32 vCPUs (AMD EPYC).", "Together these used 80 vCPU-minutes."]}}